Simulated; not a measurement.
{"formula": "FeSb2F12", "space_group": "P-1", "property": "magnetic ordering temperature, exchange couplings and magnons", "method": {"name": "r²SCAN+U+rVV10 (U = 2.5 eV on Fe) fit to collinear orders' energies, with a classical Monte Carlo", "program": "The DFT code and UppASD 6.0.2", "known_error": "On oxides and fluorides with a U it was mostly too low, and came within a quarter of the measured ordering temperature for 7 of 9 in our first test but only 1 of 11 in a second, where it gave 0.1 to 2 times the measured one, and it was far too high for a ferromagnetic iodide."}, "notes": ["The couplings are from the energies of collinear orders, with the relaxed crystal held. 14 runs were made, in cells of up to 30 atoms. The k-meshes have 24 to 36 points.", "The magnons are from linear spin-wave theory without anisotropy.", "The Curie–Weiss temperature is much rougher than an ordering temperature, and can have the wrong sign where couplings compete.", "A coupling's neighbours are the number of such pairs that an atom of its first site has, on average.", "With the same couplings, quantum spins S would have mean-field and Curie–Weiss temperatures (S + 1)/S times as large as these classical ones.", "With a U the couplings and magnons may still be too strong. Classical spins order too low, which can hide that in the temperature.", "The values leave out spin–orbit coupling.", "The remaining notes are on the crystal's structure and ground state.", "In our tests on five chlorides and bromides, the gap in r²SCAN with a U was up to 1.5 eV too narrow. We have tested no fluoride, whose gap may be several eV too narrow.", "r²SCAN+U+rVV10 can choose the wrong magnetic order, or give one to a crystal that really has none."], "caution": "Some of these results are doubtful; see the notes after them.", "values": {"neel_temperature_K": 2.0, "mean_field_temperature_K": 4.8, "curie_weiss_temperature_K": -5.7, "model_keeps_the_order": true, "magnon_bandwidth_meV": 0.68, "fastest_magnon_speed_km_per_s": 0.5, "slowest_magnon_speed_km_per_s": 0.03, "mean_spins_with_what_they_induce_μB": {"Fe": 4.0}, "chief_couplings": [{"pair": "Fe–Fe", "distance_Å": 4.95, "neighbours": 2, "spins": "parallel", "J_meV": -0.06}, {"pair": "Fe–Fe", "distance_Å": 5.42, "neighbours": 2, "spins": "opposed", "J_meV": -0.29}, {"pair": "Fe–Fe", "distance_Å": 5.49, "neighbours": 2, "spins": "opposed", "J_meV": -0.38}, {"pair": "Fe–Fe", "distance_Å": 8.5, "neighbours": 2, "spins": "opposed", "J_meV": 0.0}, {"pair": "Fe–Fe", "distance_Å": 8.8, "neighbours": 4, "spins": "parallel", "J_meV": 0.0}]}, "structure": {"cell": {"a": 4.954, "b": 5.42, "c": 8.497, "alpha": 74.9, "beta": 90.57, "gamma": 63.67}, "sites": [["Fe", "1a", 0, 0, 0], ["Sb", "2i", 0.2622, 0.5118, 0.7313], ["F", "2i", 0.0329, 0.2579, 0.4511], ["F", "2i", 0.0056, 0.728, 0.8706], ["F", "2i", 0.0637, 0.2715, 0.7947], ["F", "2i", 0.4665, 0.7392, 0.0618], ["F", "2i", 0.464, 0.7404, 0.3708], ["F", "2i", 0.4546, 0.7427, 0.7151]], "relaxed_in": "r²SCAN+U+rVV10 (U = 2.5 eV on Fe)", "starting_structure": "a guess, made by putting other elements into another crystal's structure, and relaxing or resizing it with learned potentials"}, "ground_state": {"method": "r²SCAN+U+rVV10", "program": "dft", "energy_above_hull_meV_per_atom": 0, "magnetic_order": "antiferromagnetic"}, "notes_on_the_results": {"notes": ["They are fitted to E = −Σ J e·e over pairs of unit vectors, so a positive J favours parallel spins. There are 6 couplings, out to 8.8 Å, which take in those of longer bonds. The fit misses the energies by 0.00 meV per spin, where those energies span 1.4 meV per spin.", "All of one atom's couplings add up to: Fe +1.24 meV. In such a sum each counts as positive where it favours this order. In the model, parallel spins lie 1.4 meV per spin above this order, with the structure held.", "In the model this order is stable against every small turn, so no spiral, canting or other order lies lower.", "In one direction its order has next to no stiffness, since its layers or chains are hardly coupled or since couplings cancel, and a lone layer or chain of such spins never quite orders. So the Monte Carlo's figure is only an estimate: the temperature at which the order spreads across the finite sample that was simulated, or across one of its layers. Whether and where the real crystal orders would depend on its anisotropy and on quantum fluctuations, which are left out."]}, "run_times": {"this_property": ["r²SCAN+U+rVV10 single point, 14 runs (30 atoms, spin-polarised): from 14 s (24 k-points) to 32 s (36 k-points) on 16 vCPUs (AMD EPYC), summing to 4.9 min.", "UppASD, classical Heisenberg Monte Carlo temperature scan with the model's ground state and spin waves (2 spins and 12 couplings per cell, supercells of some thousands of spins): 55 s on 16 vCPUs (AMD EPYC).", "Together these used 93 vCPU-minutes."]}}